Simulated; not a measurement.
{"formula": "K2Pd3ThS6", "space_group": "Fmmm", "property": "electric field gradients and quadrupole couplings", "method": {"name": "r²SCAN+rVV10", "program": "dft", "known_error": "In our tests on 74 crystals, 83 quadrupole couplings of various elements lay typically 10% from the measured ones, and within 25% four times in five, though small ones can be far off."}, "notes": ["The gradients are for atoms at rest. Vzz is the tensor's principal value of largest size. A coupling is the size of eQVzz/h, for the isotope's tabulated quadrupole moment Q (Stone, IAEA, INDC(NDS)-0833, 2021). A site's number counts its element's sites in the structure's order.", "Spin–orbit coupling is left out, which can move the gradients at and beside Th. In our tests it moved some heavy elements' by next to nothing, and Bi's in Bi₂Se₃ by over half.", "We haven't compared a gradient at Th with measurement, so the known error doesn't cover it.", "The remaining notes are on the crystal's structure and ground state.", "The gap in r²SCAN+rVV10 is typically 20 to 30% too narrow, by our tests."], "caution": "Some of these results are doubtful; see the notes after them.", "values": {"sites": {"K1": {"Vzz_1e21_V_per_m2": -0.4, "asymmetry": 0.27, "Vzz_axis": "along c", "isotope": "39K", "quadrupole_coupling_size_MHz": 0.578, "highest_NQR_line_MHz": 0.293}, "K2": {"Vzz_1e21_V_per_m2": 0.92, "asymmetry": 0.11, "Vzz_axis": "along b", "isotope": "39K", "quadrupole_coupling_size_MHz": 1.35, "highest_NQR_line_MHz": 0.675}, "Pd1": {"Vzz_1e21_V_per_m2": null}, "Pd2": {"Vzz_1e21_V_per_m2": null}, "Th": {"Vzz_1e21_V_per_m2": -10.0, "asymmetry": 0.3, "isotope": "229Th", "quadrupole_coupling_size_MHz": 752, "highest_NQR_line_MHz": 222}, "S1": {"Vzz_1e21_V_per_m2": -10.8, "asymmetry": 0.11, "isotope": "33S", "quadrupole_coupling_size_MHz": 18.1, "highest_NQR_line_MHz": 9.05}, "S2": {"Vzz_1e21_V_per_m2": -11.6, "asymmetry": 0.12, "isotope": "33S", "quadrupole_coupling_size_MHz": 19.5, "highest_NQR_line_MHz": 9.75}}}, "structure": {"cell": {"a": 9.856, "b": 13.827, "c": 16.971}, "sites": [["K", "8f", 0.25, 0.25, 0.25], ["K", "8h", 0, 0.2053, 0], ["Pd", "8g", 0.3206, 0, 0], ["Pd", "16n", 0.1585, 0, 0.1548], ["Th", "8i", 0, 0, 0.3311], ["S", "16m", 0, 0.118, 0.195], ["S", "32p", 0.1974, 0.1178, 0.401]], "relaxed_in": "r²SCAN+rVV10", "starting_structure": "a guess, made by putting other elements into another crystal's structure, and relaxing or resizing it with learned potentials"}, "ground_state": {"method": "r²SCAN+rVV10", "program": "dft", "energy_above_hull_meV_per_atom": 17, "magnetic_order": "none"}, "notes_on_the_results": {"notes": ["In 10²¹ V/m², Vzz comes out as +3.62 (asymmetry 0.67) at Pd1 and +3.25 (asymmetry 0.64) at Pd2. That isn't given as a value, since it's what is left of large parts that cancel, on which our codes have disagreed."]}, "run_times": {"this_property": ["r²SCAN+rVV10 single point with electric field gradients (24 atoms, 72 k-points): 22 s on 16 vCPUs (Intel Xeon)."]}}